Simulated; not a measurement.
{"formula": "C15H13MnN2O4", "space_group": "P-1", "property": "magnetic ground state among collinear orders", "method": {"name": "r²SCAN+rVV10", "program": "dft", "known_error": "On insulators without a U in our tests, it told rightly whether a magnet has a net moment or is an antiferromagnet in 124 of 135, missed measured ordered moments by 0.4 μB on average, and gave an order to 9 of 22 that really have none. Its competing phases and elements may have used any of our builds. Put on one zero, their energies agreed within 0.13 meV per atom in nine of ten, but about one magnetic run in fifty ended in another state."}, "notes": ["In a crystal of molecules, the gap in r²SCAN+rVV10 was typically 35 to 45% narrower than by G₀W₀ in our tests."], "values": {"magnetic_order": "none", "kind_of_order_is_decided_in_this_method": true, "net_moment_μB_per_formula_unit": 0.0}, "structure": {"cell": {"a": 6.725, "b": 8.151, "c": 14.07, "alpha": 74.24, "beta": 82.62, "gamma": 68.54}, "sites": [["N", "2i", 0.0774, 0.3884, 0.3464], ["N", "2i", 0.3425, 0.4591, 0.2062], ["H", "2i", 0.0346, 0.7927, 0.7941], ["H", "2i", -0.0128, 0.4261, 0.1658], ["H", "2i", 0.0166, 0.8047, 0.5492], ["H", "2i", 0.1031, 0.5982, 0.9988], ["H", "2i", 0.0772, 0.831, 0.948], ["H", "2i", 0.0946, 0.2276, 0.9518], ["H", "2i", 0.0626, 0.8998, 0.199], ["H", "2i", 0.1474, 0.1574, 0.6867], ["H", "2i", 0.3174, 0.5848, 0.4808], ["H", "2i", 0.3894, 0.2498, 0.5519], ["H", "2i", 0.3358, 0.9414, 0.0686], ["H", "2i", 0.3859, 0.3351, 0.9739], ["H", "2i", 0.3924, 0.6388, 0.8809], ["Mn", "2i", 0.317, 0.2163, 0.2798], ["C", "2i", 0.0113, 0.2619, 0.0195], ["C", "2i", 0.0409, 0.5683, 0.3079], ["C", "2i", 0.0517, 0.6605, 0.5794], ["C", "2i", 0.0795, 0.2794, 0.1772], ["C", "2i", 0.1256, 0.2993, 0.6564], ["C", "2i", 0.1915, 0.6082, 0.2289], ["C", "2i", 0.1859, 0.7831, 0.18], ["C", "2i", 0.2214, 0.5355, 0.5415], ["C", "2i", 0.2597, 0.3512, 0.5807], ["C", "2i", 0.2463, 0.0232, 0.338], ["C", "2i", 0.3381, 0.8062, 0.1066], ["C", "2i", 0.4822, 0.8431, 0.6316], ["C", "2i", 0.4937, 0.9061, 0.7985], ["C", "2i", 0.4895, 0.4832, 0.1351], ["C", "2i", 0.5067, 0.3472, 0.9162], ["O", "2i", 0.1672, 0.2421, 0.0842], ["O", "2i", 0.1944, 0.8986, 0.3738], ["O", "2i", 0.3468, 0.8985, 0.5756], ["O", "2i", 0.369, 0.9841, 0.8503]], "relaxed_in": "r²SCAN+rVV10", "starting_structure": "a measured one from the Crystallography Open Database"}, "ground_state": {"method": "r²SCAN+rVV10", "program": "dft", "energy_above_hull_meV_per_atom": 277}, "notes_on_the_results": {"notes": ["Its volume ends 8% smaller than in the measured structure from which it began. The calculation leaves out thermal and zero-point expansion.", "No moments survive from a start with parallel spins."]}}